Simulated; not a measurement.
{"formula": "Er5Si3", "space_group": "P6_3/mcm", "property": "electron–phonon coupling and superconductivity", "method": {"name": "Harmonic phonons and their coupling to the electrons by linear response in r²SCAN, without spin–orbit coupling, and then the isotropic Eliashberg equations, with an assumed μ* of 0.13, the conventional value (arXiv:cond-mat/9604124), which we take at the phonons' root mean square energy", "program": "our DFT code", "known_error": "In our tests on 39 superconductors it gave 0.3 to 5.5 times the measured transition temperature, and typically 1.3 times, on 20 its λ was typically 1.5 times the value inferred from experiment, and a few metals that hardly superconduct, or don't, got transitions of up to 12 K, but no crystal in those tests has 4f moments."}, "notes": ["The mesh of phonons stands for a supercell 13 Å wide. The electrons' smearing of 0.4 eV, with which the phonons were calculated, can hide a weak charge-density wave. For the sums over the Fermi surface, the phonons and their coupling were interpolated onto a much denser mesh.", "The 4f moments of Er, which would break the pairs and could remove any transition, are left out.", "A transition temperature of zero means that none was found down to 0.1 K.", "The remaining notes are on the crystal's structure and ground state.", "Er is calculated as trivalent, with its 4f electrons held in the core, so their moment and levels are left out. Its PAW file is pslibrary's, regenerated with an added f projector that was set by agreement with VASP."], "values": {"electron_phonon_coupling_lambda": 0.3, "lambda_by_the_element_that_moves": {"Er": 0.23, "Si": 0.07}, "three_lowest_branches_share_of_lambda_percent": 25, "most_strongly_coupled_share_of_the_zone_that_gives_half_of_lambda_percent": 42, "superconducting_temperature_without_4f_moments_K": 0.0, "superconducting_temperature_at_other_mu_star_without_4f_moments_K": {"0.10": 0, "0.16": 0}, "superconducting_temperature_anisotropic_without_4f_moments_K": 0.0, "sommerfeld_coefficient_with_phonon_enhancement_mJ_per_K2_per_mol_of_formula_units": 11, "states_of_both_spins_at_fermi_level_per_eV_per_atom": 0.47, "plasma_energy_eV": 1.9, "root_mean_square_fermi_speed_1e6_m_per_s": 0.27, "coupling_weighted_logarithmic_mean_phonon_energy_meV": 11, "coupling_weighted_root_mean_square_phonon_energy_meV": 17, "lambda_times_mean_square_phonon_energy_meV2": 90, "phonon_energy_below_which_half_of_lambda_lies_meV": 11, "highest_phonon_energy_meV": 37}, "structure": {"cell": {"a": 8.33, "c": 6.264}, "sites": [["Er", "4d", "1/3", "2/3", 0], ["Er", "6g", 0.2427, 0, 0.25], ["Si", "6g", 0.6059, 0, 0.25]], "relaxed_in": "r²SCAN", "starting_structure": "a calculated one from the Materials Project"}, "ground_state": {"method": "r²SCAN", "program": "our DFT code", "energy_above_hull_meV_per_atom": 0, "magnetic_order_without_4f_moments": "none"}, "notes_on_the_results": {"notes": ["With an eighth of the points on the mesh for the Fermi surface, λ comes out 1% higher. The full mesh's density of states is within 3% of the converged one. The phonons' own mesh wasn't refined."]}, "run_times": {"this_property": ["Our DFT code, r²SCAN single point, 2 runs (16 atoms): 8 s (36 k-points) and 62 s (288 k-points) on 4 vCPUs.", "Our DFT code, r²SCAN relaxation (16 atoms, 150 k-points, 2 steps): 25 s on 4 vCPUs (Intel Xeon 6975P-C).", "Our DFT code, r²SCAN DFPT electron–phonon coupling with its ground state, Boltzmann resistivity and Eliashberg equations (16 atoms, 6×6×6 k-mesh, 2×2×2 q-mesh, 14×14×14 fine k- and q-mesh): 31 min on 60 vCPUs (Intel Xeon).", "Together these used 31 vCPU-hours."]}}